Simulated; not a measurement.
{"formula": "K2ReOBr5", "space_group": "I4mm", "property": "refractive index and optical absorption", "method": {"name": "r²SCAN+rVV10 by independent particles, moved to HSE06's gap, without excitons, local fields, phonons or spin–orbit coupling", "program": "dft", "known_error": "In our tests on 54 crystals with direct gaps over 1.2 eV, it missed the refractive index measured below the gap by 3% on average, while Abbe numbers were about a quarter too high, and absorption near the edge was often only half the measured."}, "notes": ["The onsets share the error of HSE06's gap. In our tests on 25 oxides of early transition metals to which it gave 2 to 4 eV, HSE06 missed the measured gap, mostly an edge of absorption, by 0.4 eV on average, and was usually too wide.", "Coordinates of k are in the reciprocal axes of the conventional cell."], "caution": "Some of these results are doubtful; see the notes after them.", "values": {"refractive_index_at_long_wavelengths": 1.95, "electronic_permittivity": 3.8, "refractive_index_at_589_nm": 2.05, "refractive_index_at_589_nm_by_polarisation": {"across c": 2.02, "along c": 2.1}, "birefringence_at_long_wavelengths": 0.042, "birefringence_at_589_nm": 0.079, "abbe_number": null, "onset_of_direct_absorption_at_1_per_μm_eV": 2.61, "onset_above_band_gap_eV": 0.42, "onset_of_direct_absorption_at_10_per_μm_eV": 3.32, "direct_absorption_at_589_nm_per_μm": 0, "efficiency_of_an_ideal_solar_cell_0.5_μm_thick_by_direct_absorption_percent": 6.7}, "structure": {"cell": {"a": 7.535, "c": 9.045}, "sites": [["K", "4b", 0, 0.5, 0], ["Re", "2a", 0, 0, 0.2247], ["O", "2a", 0, 0, 0.0395], ["Br", "2a", 0, 0, 0.5115], ["Br", "8c", 0.2375, 0.2375, 0.2488]], "relaxed_in": "r²SCAN+rVV10", "starting_structure": "a calculated one from the Alexandria database"}, "ground_state": {"method": "r²SCAN+rVV10", "program": "dft", "energy_above_hull_meV_per_atom": 68, "magnetic_order": "none"}, "notes_on_the_results": {"notes": ["Every transition is moved up by 1.17 eV, which makes the least direct gap 2.20 eV, as in HSE06. That is also its band gap.", "The transition across r²SCAN+rVV10's least direct gap, at the zone-boundary point k = (0.5, 0.5, 0), is forbidden or nearly so: its Kane energy 2|p|²/m is under 0.01 eV. No transition at that point up to 3.0 eV higher has a mean Kane energy of 1 eV.", "Direct absorption that is under 1 per μm, but can still matter in a thick piece, begins at the least direct gap of 2.20 eV.", "Some polarisation reaches 1 per μm at 2.57 eV, but from 2.66 to 3.02 eV none does, and only at 3.16 eV do they all. By axis, it is first reached at 3.16 eV across c and 2.57 eV along c. In between, the strongest absorption falls back to 0.09 per μm, at 2.99 eV.", "Up to 9 eV, the mean ε₂, smoothed by 0.1 eV, has peaks of 3.0 at 3.6 eV, 2.2 at 5.2 eV, 3.1 at 6.3 eV and 5.3 at 8.3 eV.", "The mean index rises by 0.1066 from 656 to 486 nm, for an Abbe number of 9.8, which doesn't count, since the crystal absorbs at or near those wavelengths.", "Sunlight (AM1.5G) offers 10.7 mA/cm² above the band gap of 2.20 eV, of which a film 500 nm thick on a mirror, with no reflection at its front, absorbs 3.9. With only the radiative loss of a perfect absorber with that gap, a film's efficiency would be 6.7%. That is as uncertain as the absorption near the edge.", "The shift exceeds the gap that it corrects, so the strength of the absorption near the edge is uncertain. If p, d or f levels of Re form a band edge, spin–orbit coupling mixes them, which can brighten a weak or forbidden transition, though not one that parity forbids, and can shrink the spread between polarisations.", "Spin–orbit coupling, which is left out, narrows the band gap by 0.09 eV, but hardly changes the least direct one.", "A weaker band lies below the main absorption, and the onset at 1 per μm may be either's.", "The remaining notes are on the crystal's structure and ground state.", "At its size, the gap in r²SCAN+rVV10 is typically 20 to 40% too narrow, by our tests, and can be under half the real one."]}, "run_times": {"this_property": ["HSE06 single point with band energies (9 atoms, 75 k-points, bands at 5 k-points): 29 s on 16 vCPUs (Intel Xeon).", "r²SCAN+rVV10 single point with independent-particle optics (9 atoms, 75 k-points, 88 bands, k·p interpolation between the k-points): 52 s on 4 vCPUs (Intel Xeon).", "r²SCAN+rVV10 single point with independent-particle optics (9 atoms, 75 k-points, 1 k-point for the optics, 20 empty bands): 35 s on 4 vCPUs (Intel Xeon).", "Together these used 14 vCPU-minutes."]}}